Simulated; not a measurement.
{"formula": "Ca12MgCu6", "space_group": "Im-3", "property": "Bader charges", "method": {"name": "r²SCAN, with Bader's analysis of the density", "program": "our DFT code", "known_error": "In our tests on over 100 crystals, our DFT code's and VASP's mean charges of an element differed by 0.01 e in the median, and by about 0.3 e at most, in perchlorates, where our DFT code's match a calculation with all the electrons."}, "notes": ["A Bader charge is not an oxidation state: in a salt it's usually smaller, and in an alloy it also counts how the atoms share the space.", "Our own script averages the atoms' charges, and gives any maximum of the density on a bond between two like atoms of a non-metal or metalloid to those atoms.", "Electrons between the atoms, as in an electride, count as an atom's unless the density has a maximum there."], "values": {"mean_charges_e": {"Ca": 1.16, "Mg": -3.07, "Cu": -1.82}, "mean_basin_volumes_Å3": {"Ca": 19.9, "Mg": 84.2, "Cu": 40.1}}, "structure": {"cell": {"a": 10.405}, "sites": [["Ca", "24g", 0, 0.184, 0.3053], ["Mg", "2a", 0, 0, 0], ["Cu", "12e", 0.114, 0, 0.5]], "relaxed_in": "r²SCAN", "starting_structure": "a calculated one from the Alexandria database"}, "ground_state": {"method": "r²SCAN", "program": "our DFT code", "energy_above_hull_meV_per_atom": 38, "magnetic_order": "none"}, "run_times": {"this_property": ["Our DFT code, r²SCAN single point with Bader charges (19 atoms, 6×6×6 k-mesh): 17 s on 16 vCPUs (AMD EPYC)."]}}